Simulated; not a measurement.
{"formula": "Sr2EuMoO6", "space_group": "P2_1/c", "property": "relaxed structure and formation energy", "method": {"name": "r²SCAN", "program": "dft", "known_error": "On oxides and halides in our tests, it missed measured formation enthalpies by 0.07 eV per atom and volumes by 1% on average. Its competing phases and elements may have used one too. Put on one zero, their energies agreed within 0.13 meV per atom in nine of ten, but about one magnetic run in fifty ended in another state."}, "notes": ["A learned potential took the relaxation's first steps, and DFT finished it. No distortion of lower symmetry was looked for, except any that an order of spins or orbitals brings, so the crystal may be unstable against one.", "The hull is built from a list of measured and predicted phases of these elements, in the same method. Most of those were relaxed by a learned potential and then loosely by DFT, which in a few left the potential's cell as it was.", "In our tests the cohesive energies of 22 transition metals missed by 0.4 eV per atom on average, and a compound carries its elements' errors in proportion.", "A label such as O1 counts that element's sites, in the structure's order.", "Our list of phases has no other structure of this formula, so none was compared.", "r²SCAN can make the volume of a compound of divalent Eu 5% too small. It also binds trivalent Eu too weakly, by about 0.6 eV for each Eu atom beyond its usual error, in our test against measurement.", "r²SCAN can choose the wrong magnetic order in a metal."], "caution": "Some of these results are doubtful; see the notes after them.", "structure": {"cell": {"a": 5.817, "b": 5.959, "c": 10.091, "beta": 124.82}, "sites": [["Sr", "4e", 0.261, 0.0464, 0.749], ["Eu", "2a", 0, 0, 0], ["Mo", "2d", 0.5, 0, 0.5], ["O", "4e", 0.1851, 0.0317, 0.2757], ["O", "4e", 0.2749, 0.6845, 0.0444], ["O", "4e", 0.3739, 0.2309, 0.0526]], "relaxed_in": "r²SCAN", "before_relaxation": {"source": "a calculated one from the Open Quantum Materials Database", "space_group": "P2_1/c", "cell": {"a": 5.791, "b": 5.941, "c": 10.048, "beta": 124.92}, "sites": [["Sr", "4e", 0.2619, 0.0508, 0.7482], ["Eu", "2a", 0, 0, 0], ["Mo", "2d", 0.5, 0, 0.5], ["O", "4e", 0.177, 0.0364, 0.2768], ["O", "4e", 0.2784, 0.6824, 0.0478], ["O", "4e", 0.383, 0.2308, 0.0586]]}}, "values": {"formation_energy_eV_per_atom": -2.904, "energy_above_hull_meV_per_atom": 0, "cohesive_energy_eV_per_atom": 5.75, "band_gap_eV": 0.0, "states_at_fermi_level_per_eV_per_atom": 0.31, "unenhanced_sommerfeld_coefficient_mJ_per_K2_per_mol_of_atoms": 0.73, "density_g_per_cm3": 6.0, "volume_Å3_per_atom": 14.36, "magnetic_order": "ferromagnetic", "kind_of_order_is_decided_in_this_method": true, "net_moment_μB_per_formula_unit": 7.0, "dimensions_of_bonding": 3, "is_polar": false, "nearest_neighbours_Å": {"Mo–O": 1.94, "Eu–O": 2.34, "Sr–O": 2.5}, "neighbours": {"Sr": "8 O at 2.50 to 2.95 Å [2 more O at 3.40 to 3.50 Å]", "Eu": "6 O (2 at 2.34, 2 at 2.35 and 2 at 2.36 Å) [EuO₆ octahedron, angles 87 to 93°]", "Mo": "6 O (2 at 1.94, 2 at 1.95 and 2 at 1.96 Å) [MoO₆ octahedron]", "O1": "1 Mo at 1.94 Å, 1 Eu at 2.35 Å and 2 Sr at 2.50 and 2.59 Å", "O2": "1 Mo at 1.95 Å, 1 Eu at 2.34 Å and 3 Sr (1 at 2.52, 1 at 2.79 and 1 at 2.94 Å)", "O3": "1 Mo at 1.96 Å, 1 Eu at 2.36 Å and 3 Sr (1 at 2.53, 1 at 2.76 and 1 at 2.95 Å)"}, "shortest_distances_of_other_pairs_Å": {"Sr–Eu": 3.4, "Sr–Mo": 3.41}, "lowest_mixture_of_other_formulas": [{"formula": "Sr3MoO6", "space_group": "P1", "share_of_atoms": 0.667, "formation_energy_eV_per_atom": -2.873, "structure_is_by_analogy": true}, {"formula": "Eu3MoO6", "space_group": "R-3", "share_of_atoms": 0.333, "formation_energy_eV_per_atom": -2.945, "structure_is_by_analogy": true}], "energy_above_that_mixture_meV_per_atom": -7}, "notes_on_the_results": {"notes": ["The states at the Fermi level are averaged over about 0.1 eV. Its bands overlap so little that this average may be what gives it most of them, so they and the Sommerfeld coefficient are only rough.", "Through its 8 O, Sr shares faces with 1 Eu and 1 Mo, edges with 4 Sr, 2 Eu and 2 Mo, and corners with 6 Sr, 1 Eu and 1 Mo. Through its 6 O, Eu shares faces with 2 Sr, edges with 4 Sr, and corners with 2 Sr and 6 Mo. Through its 6 O, Mo shares faces with 2 Sr, edges with 4 Sr, and corners with 2 Sr and 6 Eu.", "The formation energy is relative to fcc Sr (ferromagnetic in r²SCAN, unlike the real metal; the moments lower that metal by about 8 meV per Sr atom), distorted bcc Eu (antiferromagnetic in r²SCAN), bcc Mo and O₂ molecules.", "The relaxed crystal is itself among the listed phases, one built by analogy with a form of Sr₂GdMoO₆.", "Its Eu has a moment of about 6 μB, which marks it as trivalent, or nearly so. The real trivalent ion has no moment in its ground state, since its orbital moment, which is left out here, cancels its spin. r²SCAN also puts its one empty majority-spin 4f level at or just above the Fermi level, which closes any real gap or makes it far too narrow.", "Any gap is under 0.05 eV, as the valence and conduction bands touch or nearly do. r²SCAN puts europium's filled 4f states too high, which often closes a gap, and then makes its magnetic order unreliable. In that functional the crystal's electrons nearly fill whole bands, so the real one may well be a semiconductor."]}, "run_times": {"relaxation_and_ground_state": ["r²SCAN single point (20 atoms, 36 k-points, spin-polarised): 28 s on 4 vCPUs (AMD EPYC).", "r²SCAN single point, 17 runs (spin-polarised): from 19 s (20 atoms, 96 k-points, light settings) to 2.2 min (40 atoms, 150 k-points) on 16 vCPUs, summing to 15 min.", "r²SCAN relaxation, 5 runs (spin-polarised): from 32 s (20 atoms, 140 k-points, 4 steps) to 2.5 min (40 atoms, 80 k-points, 7 steps) on 16 vCPUs (AMD EPYC), summing to 7.0 min.", "r²SCAN single point with band energies, 2 runs (20 atoms, 336 k-points, spin-polarised): 57 s (bands at 36 k-points) and 1.8 min (bands at 251 k-points) on 16 vCPUs (AMD EPYC).", "Together these used 6.8 vCPU-hours."]}}